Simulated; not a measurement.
{"formula": "KNpV2O8", "space_group": "C2/m", "property": "refractive index and optical absorption", "method": {"name": "r²SCAN by independent particles, moved to HSE06's gap, without excitons, local fields, phonons or spin–orbit coupling", "program": "dft", "known_error": "We have no test on magnets, and in our tests on 54 other crystals with direct gaps over 1.2 eV, it missed the refractive index measured below the gap by 3% on average."}, "notes": ["Spin–orbit coupling, which is left out, splits a partly filled f shell, and may change the gap and this spectrum markedly.", "The onsets share the error of HSE06's gap. We have no test on such magnets, and in our tests on four magnetic dioxides of actinides HSE06 missed the measured gap by 0.3 eV on average.", "The remaining notes are on the crystal's structure and ground state.", "A partly filled 5f shell has several states in r²SCAN, and a calculation can end in one that is up to 0.1 eV per atom above the lowest, with another gap and another ranking of the magnetic orders.", "The ground state's moments on neptunium are the spins alone, without the orbital moments that spin–orbit coupling brings. The real moments on neptunium, and their order, may be quite different, or they may vanish.", "r²SCAN puts the filled 5f levels of neptunium too high and the empty ones too low, so the real gap may be much wider than r²SCAN's, as it was by 1.5 to 2 eV in our tests of three dioxides.", "With spin–orbit coupling a gap in r²SCAN is usually too narrow, so it needn't be nearer the real one than the gap without.", "r²SCAN can choose the wrong magnetic order, or give one to a crystal that really has none."], "caution": "Some of these results are doubtful; see the notes after them.", "structure": {"cell": {"a": 9.151, "b": 5.865, "c": 7.885, "beta": 92.93}, "sites": [["K", "2a", 0, 0, 0], ["Np", "2c", 0, 0, 0.5], ["V", "4i", 0.3654, 0, 0.721], ["O", "4i", 0.2221, 0, 0.5631], ["O", "4i", 0.3025, 0, 0.9079], ["O", "8j", 0.0316, 0.253, 0.3058]], "relaxed_in": "r²SCAN", "starting_structure": "a calculated one from the Alexandria database"}, "values": {"refractive_index_at_long_wavelengths": 1.89, "electronic_permittivity": 3.56, "refractive_index_at_589_nm": 1.94, "refractive_index_at_589_nm_by_polarisation": {"at 46° from c": 1.92, "along b": 1.95, "at 43° from a": 1.96}, "birefringence_at_long_wavelengths": 0.041, "birefringence_at_589_nm": 0.035, "abbe_number": 20, "onset_of_direct_absorption_at_1_per_μm_eV": 3.18, "onset_above_band_gap_eV": 0.37, "onset_of_direct_absorption_at_10_per_μm_eV": 3.54, "direct_absorption_at_589_nm_per_μm": 0, "efficiency_of_an_ideal_solar_cell_0.5_μm_thick_by_direct_absorption_percent": 3.4}, "ground_state": {"method": "r²SCAN", "program": "dft", "energy_above_hull_meV_per_atom": 24, "magnetic_order": "ferromagnetic", "kind_of_order_is_decided_in_this_method": false}, "notes_on_the_results": {"notes": ["Every transition is moved up by 2.06 eV, which makes the least direct gap 2.88 eV, as in HSE06. The band gap in HSE06 is 2.81 eV, and without phonons nothing is absorbed between the two.", "The transition across r²SCAN's least direct gap, at Γ, is forbidden or nearly so: its Kane energy 2|p|²/m is under 0.01 eV. No transition at that point up to 3.0 eV higher has a mean Kane energy of 1 eV.", "Direct absorption that is under 1 per μm, but can still matter in a thick piece, begins at the least direct gap of 2.88 eV.", "Some polarisation reaches 1 per μm at 2.96 eV, and at 4.61 eV all of them do, a spread of 1.65 eV. The first polarisation lies nearly perpendicular to the bc plane and the last at 34° from c, 63° apart. In between, the strongest absorption falls back to 0.75 per μm, at 3.90 eV.", "Up to 10 eV, the mean ε₂, smoothed by 0.1 eV, has peaks of 0.67 at 3.6 eV, 3.3 at 5.9 eV, 4.1 at 6.8 eV and 4.9 at 9.1 eV.", "Sunlight (AM1.5G) offers 3.0 mA/cm² above the band gap of 2.81 eV, of which a film 500 nm thick on a mirror, with no reflection at its front, absorbs 1.5 by direct transitions. With only the radiative loss of a perfect absorber with that gap, a film's efficiency would be 3.4%. That is as uncertain as the absorption near the edge.", "The shift exceeds the gap that it corrects, so the strength of the absorption near the edge is uncertain. Where that absorption is strong, the index is uncertain too, even at long wavelengths. In a magnet one shift for all transitions is crude, and those within an ion's own shell, which colour many such crystals, are missing. With Np, spin–orbit coupling could lower the edge by anything from almost nothing to about 1.2 eV, and no value from this spectrum is corrected for that. If p, d or f levels of Np form a band edge, spin–orbit coupling mixes them, which can brighten a weak or forbidden transition, though not one that parity forbids, and can shrink the spread between polarisations. r²SCAN misplaces the f levels of Np, so the transitions from or to them are unreliable.", "The remaining notes are on the crystal's structure and ground state.", "The magnetic order is undecided, since the lowest states are too close to rank with confidence."]}, "run_times": {"this_property": ["HSE06 single point with band energies, 2 runs (12 atoms, 36 k-points, bands at 5 k-points, spin-polarised): 3.4 to 3.5 min each on 16 vCPUs (Intel Xeon).", "PBEsol+U single point, 2 runs (12 atoms, 16 k-points, spin-polarised): 5 to 11 s each on 4 vCPUs (Intel Xeon).", "PBEsol+U search for the lowest filling of the orbitals (12 atoms, 16 k-points, spin-polarised, light settings): 27 s on 4 vCPUs (Intel Xeon).", "r²SCAN single point with independent-particle optics, 2 runs (12 atoms, 196 k-points, spin-polarised): 42 s (1 k-point for the optics, 39 empty bands) and 3.2 min (65 empty bands, k·p interpolation between the k-points) on 16 vCPUs (Intel Xeon).", "Together these used 2.9 vCPU-hours."]}}